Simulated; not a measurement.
{"formula": "MgGeO3", "space_group": "R-3", "property": "refractive index and optical absorption", "method": {"name": "r²SCAN by independent particles, moved to HSE06's gap, without excitons, local fields, phonons or spin–orbit coupling", "program": "dft", "known_error": "In our tests on 54 crystals with direct gaps over 1.2 eV, it missed the refractive index measured below the gap by 3% on average, while Abbe numbers were about a quarter too high, and absorption near the edge was often only half the measured."}, "notes": ["The remaining notes are on the crystal's structure and ground state.", "The measured crystal that matches it was made under high pressure, and may be only metastable at normal pressure.", "A real form can lie above another if it is made at high pressure or temperature. DFT can also misrank two forms, as r²SCAN puts rutile above anatase, and hcp Co above bcc.", "The gap in r²SCAN is typically 20 to 30% too narrow, by our tests."], "caution": "The crystal's structure or ground state is in some doubt; see the notes after the results.", "structure": {"cell": {"a": 4.943, "c": 13.749}, "sites": [["Mg", "6c", 0, 0, 0.1415], ["Ge", "6c", 0, 0, 0.3463], ["O", "18f", 0.0175, 0.3759, 0.9227]], "relaxed_in": "r²SCAN", "starting_structure": "a measured one from the Crystallography Open Database"}, "values": {"refractive_index_at_long_wavelengths": 1.8, "electronic_permittivity": 3.22, "refractive_index_at_589_nm": 1.81, "refractive_index_at_589_nm_by_polarisation": {"across c": 1.83, "along c": 1.79}, "birefringence_at_long_wavelengths": 0.036, "birefringence_at_589_nm": 0.037, "abbe_number": 62, "onset_of_direct_absorption_at_1_per_μm_eV": 6.09, "onset_above_band_gap_eV": 0.15, "onset_of_direct_absorption_at_10_per_μm_eV": 6.63, "direct_absorption_at_589_nm_per_μm": 0, "efficiency_of_an_ideal_solar_cell_0.5_μm_thick_by_direct_absorption_percent": 0.0}, "measured": ["Measured on MgGeO3 (phase not stated): refractive index 1.759 (at 589 nm, greatest principal value).", "Measured on MgGeO3 (phase not stated): refractive index 1.741 (at 589 nm, least principal value).", "Measured on MgGeO3 (phase not stated): refractive index 1.755 (at 589 nm, middle principal value)."], "ground_state": {"method": "r²SCAN", "program": "dft", "energy_above_hull_meV_per_atom": 9, "magnetic_order": "none"}, "notes_on_the_results": {"notes": ["Every transition is moved up by 1.08 eV, which makes the least direct gap 6.08 eV, as in HSE06. The band gap in HSE06 is 5.94 eV, and without phonons nothing is absorbed between the two.", "The transition across r²SCAN's least direct gap, at Γ, is allowed: its Kane energy 2|p|²/m is 3.4 eV, as a mean over polarisations (0.00 across c and 10 along c). Another strong transition lies only 0.03 eV higher, and isn't counted.", "The polarisations' onsets lie close together: their spread, from where one reaches 1 per μm to where all do, is 0.02 eV.", "Up to 13 eV, the mean ε₂, smoothed, has peaks of 2.3 at 9.0 eV and 4.9 at 12.0 eV.", "The onsets share the error of HSE06's gap. In our tests on crystals other than halides to which it gave 4 to 6 eV, HSE06 missed 14 measured band gaps by 0.4 eV on average, nearly always too narrow, and 28 edges of absorption by as much, either way.", "The remaining notes are on the crystal's structure and ground state.", "The crystal lies 9 meV per atom above another structure of this formula, a measured one (COD 9000963) in space group C2/c."]}, "run_times": {"this_property": ["HSE06 single point with band energies (10 atoms, 4×4×4 k-mesh, bands at 2 k-points): 14 s on 16 vCPUs (AMD EPYC).", "r²SCAN single point with independent-particle optics, 2 runs (10 atoms, 196 k-points): 7 s (1 k-point for the optics, 17 empty bands) and 2.9 min (25 empty bands) on 4 vCPUs.", "Together these used 16 vCPU-minutes."]}}